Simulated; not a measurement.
{"formula": "SrCa3Hf4O12", "space_group": "Pm", "property": "point defect", "of": {"defect": "O vacancy", "site": ["O", "1b", 0.0891, 0.5, 0.4894]}, "method": {"name": "HSE06 supercell at one k-point, with the atoms held where r²SCAN left them after a search in PBEsol, and corrected for its size", "program": "VASP 6.6.1, with our DFT code for the band gap and the permittivities, and pydefect 0.10.1 for the correction", "known_error": "Seven anion vacancies' levels were 0.5 eV from measured ones on average."}, "notes": ["The remaining notes are on the crystal's structure and ground state.", "The gap in r²SCAN is typically 20 to 30% too narrow, by our tests."], "caution": "Some of these results are doubtful; see the notes after them.", "structure": {"cell": {"a": 5.61, "b": 8.022, "c": 5.752, "beta": 89.91}, "sites": [["Sr", "1a", -0.0015, 0, -0.0039], ["Ca", "1a", 0.4754, 0, 0.5063], ["Ca", "1b", 0.4986, 0.5, 0.415], ["Ca", "1b", 0.9782, 0.5, 0.9064], ["Hf", "2c", 0.4884, 0.2531, 0.9591], ["Hf", "2c", 0.9896, 0.2522, 0.4565], ["O", "1a", 0.5664, 0, 0.9201], ["O", "1a", 0.8894, 0, 0.4405], ["O", "1b", 0.0891, 0.5, 0.4894], ["O", "1b", 0.3858, 0.5, 1.0015], ["O", "2c", 0.1965, 0.2093, 0.7491], ["O", "2c", 0.2914, 0.1982, 0.2582], ["O", "2c", 0.6947, 0.3063, 0.6648], ["O", "2c", 0.7904, 0.3024, 0.1591]], "relaxed_in": "r²SCAN", "starting_structure": "a calculated one from the Materials Project"}, "values": {"host_band_gap_eV": 6.07, "stable_charges": [2, 1, 0], "further_charges_may_be_stable": true, "transition_levels": [{"charges": "+2/+1", "above_valence_band_eV": 3.71, "below_conduction_band_eV": 2.36}, {"charges": "+1/0", "above_valence_band_eV": 4.53, "below_conduction_band_eV": 1.54}]}, "ground_state": {"method": "r²SCAN", "program": "our DFT code", "energy_above_hull_meV_per_atom": 8, "magnetic_order": "none"}, "notes_on_the_results": {"notes": ["Charges from +2 to 0 were calculated, in a supercell of 80 atoms whose images lie 11.2 Å apart. There, at one mean-value k-point, away from Γ, VASP relaxed eight defect structures with PBEsol, and then, with r²SCAN, the best at each charge that the defect held. A relaxation stops, often at its first step in the second functional, once it is predicted to gain under 4 meV more in the first or 8 meV in the second, and that gain is counted. One that runs out of steps may have up to 50 meV left. The size correction (after Kumagai and Oba) uses a static permittivity of 24 to 37 by axis. Of three sites it is on the one that is lowest at a charge of +2, by 0.18 and 0.24 eV in PBEsol. Its other charges were started only there, and on another site its levels may differ. Of the eight sites that O has, only three were calculated.", "VASP then ran HSE06 on three of the defect's structures and on the perfect cell, with the atoms held. Those are the states that were stable in r²SCAN or might become so, and the hybrid hasn't tested any other charge. The valence-band top is the perfect cell's highest level, moved by r²SCAN's step from its k-point to the true top, and the gap of 6.1 eV is HSE06's by our DFT code. These values leave out spin–orbit coupling, which narrows the ground state's gap by 0.08 eV.", "As the Fermi level rises through the gap, the defect's charge goes from +2 to +1, then 0. (+2/+1) lies 3.71 eV above the valence-band top and 2.36 eV below the conduction-band bottom. (+1/0) lies 4.53 eV above the valence-band top and 1.54 eV below the conduction-band bottom. No negative state was found to be stable in the gap.", "Counting from the valence-band top, the study from r²SCAN's energies, in the same gap, has (+2/+1) at 3.65 eV; (+1/0) at 4.54 eV.", "At a charge of +2, its 2 nearest Hf (at first 2.07 Å away) move about 0.25 Å outwards, and its 2 nearest Ca (at first 2.34 to 2.48 Å away) move about 0.2 Å outwards. At a charge of +1, with one unpaired electron and 53% of the atoms' spin on two Hf, its 2 nearest Hf (at first 2.07 Å away) move about 0.1 Å outwards, and its 2 nearest Ca (at first 2.34 to 2.48 Å away) move about 0.1 Å outwards. At a charge of 0, its 2 nearest Hf (at first 2.07 Å away) move by under 0.05 Å on average, and its 2 nearest Ca (at first 2.34 to 2.48 Å away) move about 0.05 Å outwards.", "No run was made at a negative charge, since the search stops where PBEsol shows no level of the defect's own for more electrons, so such a state isn't ruled out.", "HSE06 often makes so wide a gap too narrow, by a few tenths of an eV or, in the widest, by over 2 eV, so levels may lie further from one edge or both than is given, and one just inside the true gap may be missed."]}, "run_times": {"this_property": ["Our DFT code, r²SCAN single point (20 atoms, 36 k-points): 23 s on 4 vCPUs (Intel Xeon).", "Our DFT code, HSE06 single point with band energies (20 atoms, 24 k-points, bands at 1 k-point): 90 s on 16 vCPUs (Intel Xeon).", "Our DFT code, r²SCAN single point with band energies (20 atoms, 84 k-points, bands at 4 k-points): 39 s on 4 vCPUs (Intel Xeon).", "Our DFT code, r²SCAN DFPT Γ-point phonons, permittivity and Born charges with their ground state (20 atoms, 36 k-points, further k-points of its own for the field's response): 93 s on 16 vCPUs (AMD EPYC).", "pydefect, finite-size charge corrections, 10 runs: 2 to 3 s each on 4 vCPUs, summing to 21 s.", "Its runs, timed or not, include those on the perfect crystal, and the semilocal search for the defect's structures."]}}